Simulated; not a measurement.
{"formula": "Li2PbHfF8", "space_group": "I-4", "property": "refractive index and optical absorption", "method": {"name": "r²SCAN with spin–orbit coupling, by independent particles, with the shift that would give HSE06's gap without the coupling, and without excitons, local fields or phonons", "program": "dft", "known_error": "In our tests it missed 15 measured gaps of compounds of Tl, Pb or Bi by 0.4 eV on average, mostly too low, and eight refractive indices were 4% too high."}, "notes": ["Each transition is smeared by 0.1 eV, which limits how well an onset is placed.", "In our tests on five halides of Tl or Pb, HSE06's gap with the coupling was 0.4 to 1.0 eV narrower than the measured one.", "The remaining notes are on the crystal's structure and ground state.", "The gap of a halide in r²SCAN is typically 25 to 35% too narrow, by our tests.", "With spin–orbit coupling a gap in r²SCAN is usually too narrow, so it needn't be nearer the real one than the gap without."], "structure": {"cell": {"a": 5.171, "c": 11.134}, "sites": [["Li", "2a", 0, 0, 0], ["Li", "2c", 0, 0.5, 0.25], ["Pb", "2b", 0, 0, 0.5], ["Hf", "2d", 0, 0.5, 0.75], ["F", "8g", 0.1259, 0.2836, 0.9062], ["F", "8g", 0.1866, 0.7885, 0.3104]], "relaxed_in": "r²SCAN", "starting_structure": "a calculated one, made by putting other elements into a structure from the Materials Project or the Crystallography Open Database and relaxing it with the learned potential PET-OMat"}, "values": {"refractive_index_at_long_wavelengths": 1.62, "electronic_permittivity": 2.61, "refractive_index_at_589_nm": 1.63, "refractive_index_at_589_nm_by_polarisation": {"across c": 1.63, "along c": 1.64}, "birefringence_at_long_wavelengths": 0.013, "birefringence_at_589_nm": 0.013, "abbe_number": 52, "onset_of_direct_absorption_at_1_per_μm_eV": 6.63, "onset_above_band_gap_eV": 0.05, "onset_of_direct_absorption_at_10_per_μm_eV": 6.63, "direct_absorption_at_589_nm_per_μm": 0, "efficiency_of_an_ideal_solar_cell_0.5_μm_thick_by_direct_absorption_percent": 0.0}, "ground_state": {"method": "r²SCAN", "program": "dft", "energy_above_hull_meV_per_atom": 12, "magnetic_order": "none"}, "notes_on_the_results": {"notes": ["Every transition is moved up by 0.99 eV, which without the coupling would make the least direct gap 7.38 eV, as in HSE06. The coupling narrows r²SCAN's least direct gap by 0.75 eV, to 5.64 eV, which the shift makes 6.63 eV. It narrows r²SCAN's band gap by 0.73 eV, and the same change turns the 7.31 eV in HSE06 into 6.58 eV.", "Up to 14 eV, the mean ε₂, smoothed by 0.1 eV, has 5 peaks, of which the lowest in energy and the most prominent are 3.7 at 6.7 eV, 2.4 at 8.6 eV, 2.4 at 9.9 eV and 2.5 at 11.0 eV.", "Without the coupling, by the same functional and shift, absorption would reach 1 per μm at 7.38 eV, which is 0.07 eV above its band gap of 7.31 eV; the index at 589 nm would be 1.62; the Abbe number would be 57.4; a film's efficiency would be 0.0%."]}, "run_times": {"this_property": ["r²SCAN single point (12 atoms, 75 k-points): 7 s on 4 vCPUs (Intel Xeon).", "HSE06 single point with band energies (12 atoms, 32 k-points, bands at 4 k-points): 15 s on 16 vCPUs (Intel Xeon).", "r²SCAN+SOC single point with band energies (12 atoms, 75 k-points, with a search for the band edges over many further k-points): 11 s on 16 vCPUs (Intel Xeon).", "r²SCAN+SOC single point with independent-particle optics (12 atoms, 128 k-points, 8,192-point k-mesh for the optics, 184 bands): 7.1 min on 16 vCPUs (AMD EPYC).", "r²SCAN single point with independent-particle optics (12 atoms, 128 k-points, 8,192-point k-mesh for the optics, 92 bands): 2.1 min on 16 vCPUs (Intel Xeon).", "r²SCAN single point with independent-particle optics (12 atoms, 128 k-points, 92 bands, k·p interpolation between the k-points): 50 s on 4 vCPUs (Intel Xeon).", "Together these used 2.6 vCPU-hours."]}}